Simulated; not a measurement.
{"formula": "Cs2UO2Cl4", "space_group": "C2/m", "property": "spin–orbit splittings at the band edges", "method": {"name": "r²SCAN with spin–orbit coupling", "program": "dft", "known_error": "In our tests on 11 semiconductors with no atom heavier than tellurium, r²SCAN's split-off energies were typically 5% under the measured ones (in Carrier and Wei, arXiv:cond-mat/0403409), while its gaps are usually too narrow, and its spin splittings have had only one test against measurement (Sakano et al., arXiv:1205.3005)."}, "notes": ["The bands, and so the gap, were made self-consistent with spin–orbit coupling, with no atom moved.", "The crystal has an inversion, which with time reversal keeps every level twofold, so no band's spins are split.", "Coordinates of k are in the reciprocal axes of the conventional cell.", "The remaining notes are on the crystal's structure and ground state.", "Where empty 5f levels set the gap, that in r²SCAN+rVV10 can be far narrower than a hybrid functional's, and we haven't tested it against measurement.", "With spin–orbit coupling a gap in r²SCAN+rVV10 is usually too narrow, so it needn't be nearer the real one than the gap without."], "values": {"r²SCAN_gap_without_the_coupling_eV": 2.56, "r²SCAN_gap_with_the_coupling_eV": 2.31, "valence_top_at": "near k = (0, 0.33, 0)", "conduction_bottom_at": "zone-boundary point k = (0.5, 0.5, 0)", "valence_spin_splitting_meV": 0, "valence_spin_splitting_coefficient_α_eV_Å": 0, "conduction_spin_splitting_meV": 0, "conduction_spin_splitting_coefficient_α_eV_Å": 0}, "structure": {"cell": {"a": 11.818, "b": 7.581, "c": 5.805, "beta": 101.41}, "sites": [["Cs", "4i", 0.3331, 0, 0.6756], ["U", "2a", 0, 0, 0], ["O", "4i", 0.1206, 0, 0.2394], ["Cl", "8j", 0.1009, 0.2543, 0.7945]], "relaxed_in": "r²SCAN+rVV10", "starting_structure": "a measured one from the Crystallography Open Database"}, "ground_state": {"method": "r²SCAN+rVV10", "program": "dft", "energy_above_hull_meV_per_atom": 0, "magnetic_order": "none"}, "notes_on_the_results": {"notes": ["Without the coupling, neither edge is a threefold level that lies clear of the other bands, so no split-off energy is given."]}, "run_times": {"this_property": ["r²SCAN single point, 2 runs (9 atoms): 7 s (36 k-points) and 21 s (180 k-points) on 4 vCPUs (AMD EPYC).", "r²SCAN single point with band energies, 2 runs (9 atoms, 36 k-points): 22 s (bands at 84 k-points) and 27 s (bands at 26 k-points) on 4 vCPUs.", "r²SCAN+SOC single point with band energies (9 atoms, 36 k-points, with a search for the band edges over many further k-points): 1.8 min on 16 vCPUs (AMD EPYC).", "Together these used 33 vCPU-minutes."]}}